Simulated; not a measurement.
{"formula": "MnPd3Pt4", "space_group": "C2/m", "property": "magnetocrystalline anisotropy and orbital moments", "method": {"name": "r²SCAN with spin–orbit coupling, in the projected form, by second variation, summed by tetrahedra", "program": "dft", "known_error": "On 20 ferromagnetic metals in our tests, given their measured structures and orders, it had the measured easy direction for 16 and the anisotropy constant within a factor of two for 10, but another order can reverse its sign. r²SCAN has no unique form for spins that can tilt. On 60 random magnets with small cells, in the DFT code but with smearing, older PAW data and coarser k-meshes, the spin–orbit part in its multicollinear form, which we trust less, differed from the projected form's by a median of 21%, and had the other sign for 6. In the projected form, second variation came within 10% of self-consistent runs for 56 of the 58 of those that had both."}, "notes": ["With so heavy an element, second variation can be a third off a self-consistent result.", "The anisotropy is for 0 K, and includes the dipolar energy. We haven't tested the orbital moments against measurements.", "An element's sites are numbered as they come in the structure.", "The remaining notes are on the crystal's structure and ground state.", "r²SCAN can give a metal moments that are too large, or that the real one lacks, and can choose the wrong order."], "caution": "The crystal's structure or ground state is in some doubt; see the notes after the results.", "values": {"anisotropy_constant_MJ_per_m3": 0.73, "anisotropy_energy_meV_per_magnetic_atom": 0.54, "easy_axis": "[0.53 −0.08 1]", "hard_axis": "[−0.11 0.76 1]", "direction_is_clear_of_the_k_point_error": true, "spin_magnetisation_T": 0.11, "orbital_moments_μB": {"spins along [0.53 −0.08 1]": {"Mn": 0.028, "Pd1": 0.0, "Pd2": 0.024, "Pt1": 0.039, "Pt2": 0.022}, "spins along [0.03 1 −0.20]": {"Mn": 0.039, "Pd1": -0.009, "Pd2": 0.008, "Pt1": 0.054, "Pt2": 0.033}}}, "structure": {"cell": {"a": 18.252, "b": 2.775, "c": 4.757, "beta": 94.87}, "sites": [["Mn", "2a", 0, 0, 0], ["Pd", "2d", 0, 0.5, 0.5], ["Pd", "4i", 0.2512, 0, 0.751], ["Pt", "4i", 0.1234, 0, 0.3765], ["Pt", "4i", 0.3782, 0, 0.1226]], "relaxed_in": "r²SCAN", "starting_structure": "a calculated one from the Alexandria database"}, "ground_state": {"method": "r²SCAN", "program": "dft", "energy_above_hull_meV_per_atom": 26, "magnetic_order": "antiferromagnetic"}, "notes_on_the_results": {"notes": ["In the calculated order, spins are opposed in all of the Mn–Mn pairs at 2.78 Å. The real crystal's pattern can be another.", "Spin–orbit coupling is added to the collinear state by second variation. In r²SCAN the spin moments within atomic spheres are Mn ±4.11; Pd1 0.14; Pd2 0.27; Pt1 0.18 and 0.14; Pt2 0.12 μB.", "The easiest direction is [0.53 −0.08 1]. Spins along [0.03 1 −0.20] cost 0.54 meV per magnetic atom more, and along [−0.11 0.76 1], the hardest, 0.78. The barrier between the first two is K = 0.73 MJ/m³, to within about 0.15 from the k-points and how they are summed. The order has less symmetry than the crystal, and these directions are for one of its domains.", "In meV per magnetic atom, the energy along [0.03 1 −0.20] less that along [0.53 −0.08 1] is made of +0.223 from spin–orbit coupling in second variation with smearing, +0.218 from removing the smearing and +0.104 from the dipolar fields between the atoms (without a sample's shape). Half the change in each element's spin–orbit energy is Mn −0.437, Pd +0.085, Pt +0.404. That splits what two elements cause together equally between them, and would add up to the first part if second order were exact. Here the shares add up to +0.052, which is far from it, so they are at best a rough guide to which element causes the anisotropy.", "Orbital moments are means over a site's atoms, projected on orthogonalised (Löwdin) atomic orbitals, in second variation, and positive where parallel to the atom's spin.", "The anisotropy field 2|K|/M would be 16.0 T and the hardness 8.36, but no field, magnetic hardness or energy product is given as a value where μ₀M is under 0.2 T.", "The dipolar part is summed over the spin density of the run without spin–orbit coupling. It leaves out each atom's field on itself, taking an atom to be all the points that lie nearest to it.", "In its projected form, r²SCAN sees the spin density only along the direction that is being tested, so a tilt of the spins away from that direction has no exchange field.", "The moments in this calculation differ from the ground state's by up to 0.26 μB, so it may be in another electronic state, with another anisotropy.", "The finest k-mesh has 5,184 points. The directions' energies are summed on it by tetrahedra, which have no smearing but converge more slowly with the k-mesh. The density, the spin and orbital moments and the elements' shares have a Gaussian smearing of 0.1 eV. The PAW data and the cutoff, of 627 eV, are the defaults of the DFT code.", "The remaining notes are on the crystal's structure and ground state.", "Another structure of this formula, one from Alexandria in space group I4/mmm, lies 20 meV per atom below the crystal."]}, "run_times": {"this_property": ["r²SCAN single point (16 atoms, 192 k-points, spin-polarised): 2.2 min on 16 vCPUs (Intel Xeon).", "NumPy and SciPy, dipolar sum over the spin density: 3 s on 16 vCPUs (Intel Xeon).", "r²SCAN single point with force-theorem magnetic anisotropy, continued from the converged state, 2 runs (16 atoms, 192 k-points, spin-polarised): 14 min (1,536-point k-mesh for the non-self-consistent bands) and 40 min (5,184-point k-mesh for the non-self-consistent bands) on 16 vCPUs (Intel Xeon).", "Together these used 15 vCPU-hours."]}}